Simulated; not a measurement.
{"formula": "AgNpBr6", "space_group": "C2/m", "property": "band gap", "method": {"name": "HSE06, without phonons or spin–orbit coupling", "program": "dft", "known_error": "We have no test on such magnets, and in our tests on four magnetic dioxides of actinides HSE06 missed the measured gap by 0.3 eV on average."}, "notes": ["The least direct gap is taken within one spin.", "HSE06's band edges were sought on its k-mesh, at points where the ground state's bands lie at or near their edges, and where its own levels pointed to a narrower gap. So a place that symmetry doesn't fix is usually taken from those bands, and is only rough.", "Spin–orbit coupling, which is left out, splits a partly filled f shell, and may change this gap markedly.", "Coordinates of k are in the reciprocal axes of the conventional cell.", "The remaining notes are on the crystal's structure and ground state.", "A partly filled 5f shell has several states in r²SCAN, and a calculation can end in one that is up to 0.1 eV per atom above the lowest, with another gap and another ranking of the magnetic orders.", "The ground state's moments on neptunium are the spins alone, without the orbital moments that spin–orbit coupling brings. The real moments on neptunium, and their order, may be quite different, or they may vanish.", "r²SCAN puts the filled 5f levels of neptunium too high and the empty ones too low, so the real gap may be much wider than r²SCAN's, as it was by 1.5 to 2 eV in our tests of three dioxides.", "r²SCAN+rVV10 can choose the wrong magnetic order, or give one to a crystal that really has none."], "structure": {"cell": {"a": 6.869, "b": 11.502, "c": 6.908, "beta": 112.78}, "sites": [["Ag", "2a", 0, 0, 0], ["Np", "2d", 0, 0.5, 0.5], ["Br", "4i", 0.2675, 0, 0.7354], ["Br", "8j", 0.2646, 0.3321, 0.7598]], "relaxed_in": "r²SCAN+rVV10", "starting_structure": "a calculated one from the Alexandria database"}, "values": {"band_gap_eV": 0.85, "gap_type": "between opposite spins", "valence_top_at": "zone-boundary point k = (0, 1, 0)", "conduction_bottom_at": "near k = (0.08, 0.42, 0.42)", "least_direct_gap_eV": 1.14, "least_direct_gap_at": "near k = (0, 0.33, 0)", "band_gap_with_spin_orbit_eV": null}, "ground_state": {"method": "r²SCAN+rVV10", "program": "dft", "energy_above_hull_meV_per_atom": 1, "band_gap_eV": 0.24, "band_gap_with_spin_orbit_eV": 0.23, "magnetic_order": "ferrimagnetic"}, "notes_on_the_results": {"notes": ["The valence top is in the minority spin, and the conduction bottom in the other.", "HSE06 with spin–orbit coupling isn't set up here for magnets. The change that the coupling makes in r²SCAN+rVV10 would leave a gap of 0.84 eV, but what it does to this partly filled shell there needn't hold in HSE06."]}, "run_times": {"this_property": ["HSE06 single point with band energies, 2 runs (8 atoms, 3×3×3 k-mesh, bands at 8 k-points, spin-polarised): 86 s to 5.8 min each on 16 vCPUs.", "PBEsol+U single point, 2 runs (8 atoms, 18 k-points, spin-polarised): 10 to 50 s each on 4 vCPUs (Intel Xeon).", "PBEsol+U search for the lowest filling of the orbitals (8 atoms, 18 k-points, spin-polarised, light settings): 3.0 min on 4 vCPUs (Intel Xeon).", "Together these used 2.2 vCPU-hours."]}}